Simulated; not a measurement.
{"formula": "BaCaZnSe3", "space_group": "Cmcm", "property": "large polarons", "method": {"name": "r²SCAN+rVV10, by Fröhlich's model and Feynman's solution of it, from the band masses, the Born charges and the vibrations at Γ, with the response to a field in r²SCAN", "program": "dft", "known_error": "In our tests on six simple semiconductors and halides, the electrons' coupling lay within 20% of the value that follows from measurements in five (listed by Devreese, arXiv:cond-mat/0004497) and was half of it in CuCl (whose measured phonon we took from memory), and holes, edges of d or f bands and compounds of Pb, Bi or Po weren't tested."}, "notes": ["Spin–orbit coupling is left out. Where an edge is made of the levels of Se, other than s levels, it can change that carrier's mass severalfold, and the other values change with the mass.", "Masses are in electron masses, at the polar phonons' energy from each band edge, and α is the Fröhlich coupling. The model leaves out short-range forces, which can trap a carrier whatever its α.", "Here k is in the reciprocal vectors of the cell that is given.", "The remaining notes are on the crystal's structure and ground state.", "The gap in r²SCAN+rVV10 is typically 20 to 30% too narrow, by our tests."], "structure": {"cell": {"a": 4.223, "b": 14.039, "c": 10.925}, "sites": [["Ba", "4c", 0, 0.2533, 0.25], ["Ca", "4a", 0, 0, 0], ["Zn", "4c", 0, 0.5368, 0.25], ["Se", "4c", 0, 0.9331, 0.25], ["Se", "8f", 0, 0.3629, 0.5689]], "relaxed_in": "r²SCAN+rVV10", "starting_structure": "a calculated one from the Open Quantum Materials Database"}, "values": {"electron_frohlich_coupling": 1.75, "electron_polaron_binding_meV": 39, "electron_polaron_mass_m_e": 0.62, "hole_frohlich_coupling": 2.1, "hole_polaron_binding_meV": 47, "hole_polaron_mass_m_e": 0.96, "mean_longitudinal_polar_phonon_meV": 22}, "ground_state": {"method": "r²SCAN+rVV10", "program": "dft", "energy_above_hull_meV_per_atom": 16, "magnetic_order": "none"}, "notes_on_the_results": {"notes": ["ε∞ is 5.49 and ε₀ is 12.1, and 1/ε∞ − 1/ε₀, as a mean over directions, is 0.0994. The longitudinal polar modes that screen most lie between 13 and 32 meV.", "Electrons, at the zone-boundary point k = (0, 1, 0): the conductivity mass is 0.43, and α uses ⟨√m⟩² = 0.47. Summed over the polar modes, α is 1.75, and with a mean phonon of 22 meV the length √(ħ/2mω) is 19.3 Å. The polaron is bound by 39.2 meV, and its mass is 0.62. By direction and band, the masses run from about 0.25 to 0.79 or more, so one mass stands for them only roughly.", "Holes, at Γ: the conductivity mass is 0.54, and α uses ⟨√m⟩² = 0.66. Summed over the polar modes, α is 2.10, and with a mean phonon of 22 meV the length √(ħ/2mω) is 16.2 Å. The polaron is bound by 47.1 meV, and its mass is 0.96. With the band's anisotropy, the coupling is taken to add to the polaron's mass as α = 2.81 would in a round band. By direction and band, the masses run from about 0.22 to 1.9 or more, so one mass stands for them only roughly."]}, "run_times": {"this_property": ["r²SCAN+rVV10 finite-difference Γ-point phonons with their ground state (12 atoms, 81 k-points): 95 s on 16 vCPUs (AMD EPYC).", "r²SCAN DFPT permittivity and Born charges with their ground state (12 atoms, 81 k-points, further k-points of its own for the field's response): 30 s on 16 vCPUs (AMD EPYC).", "r²SCAN+rVV10 single point with band energies, 2 runs (12 atoms, 48 k-points, bands at 56 k-points): 10 to 12 s each on 16 vCPUs (AMD EPYC).", "Together these used 39 vCPU-minutes."]}}